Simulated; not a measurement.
{"formula": "Mg2SeS", "space_group": "R-3m", "property": "point defect", "of": {"defect": "Cl on S's site"}, "method": {"name": "HSE06 supercell at one k-point, with the atoms held where r²SCAN left them after a search in PBEsol, and corrected for its size", "program": "VASP 6.6.1, with our DFT code for the band gap and the permittivities, and pydefect 0.10.1 for the correction"}, "notes": ["Charges from +1 to −1 were calculated, in a supercell of 48 atoms whose images lie 10.0 Å apart. There, at one mean-value k-point, away from Γ, VASP relaxed eleven defect structures with PBEsol, and then, with r²SCAN, the best at each charge that the defect held. A relaxation stops, often at its first step in the second functional, once it is predicted to gain under 4 meV more in the first or 8 meV in the second, and that gain is counted. One that runs out of steps may have up to 50 meV left. The size correction (after Kumagai and Oba) uses a static permittivity of 15.9 to 16.1 by axis.", "Only the nearest neighbours are listed, so longer bonds may be left out.", "The remaining notes are on the crystal's structure and ground state.", "The gap in r²SCAN is typically 20 to 30% too narrow, by our tests."], "caution": "Some of these results are doubtful; see the notes after them.", "structure": {"cell": {"a": 3.775, "c": 18.497}, "sites": [["Mg", "6c", 0, 0, 0.2469], ["Se", "3a", 0, 0, 0], ["S", "3b", 0, 0, 0.5]], "relaxed_in": "r²SCAN", "starting_structure": "a calculated one from the Alexandria database"}, "values": {"host_band_gap_eV": 2.89, "stable_charges": [1, 0], "transition_levels": [{"charges": "+1/0", "above_valence_band_eV": 2.88, "below_conduction_band_eV": 0.02, "kind": "shallow donor"}]}, "ground_state": {"method": "r²SCAN", "program": "our DFT code", "energy_above_hull_meV_per_atom": 19, "magnetic_order": "none"}, "notes_on_the_results": {"notes": ["VASP then ran HSE06 on two of the defect's structures and on the perfect cell, with the atoms held. Those are the states that were stable in r²SCAN or might become so, and the hybrid hasn't tested any other charge. The valence-band top is the perfect cell's highest level, moved by r²SCAN's step from its k-point to the true top, and the gap of 2.9 eV is HSE06's by our DFT code.", "As the Fermi level rises through the gap, the defect's charge goes from +1 to 0. (+1/0) is shallow: no deeper state of its electron was found, and a hydrogen-like model with a calculated band mass of 0.33 free-electron masses binds it by roughly 0.018 eV. No negative state was found to be stable in the gap.", "Counting from the valence-band top, the study from r²SCAN's energies, in the same gap, has (+1/0) shallow, about 0.018 eV from the conduction-band bottom by a hydrogen-like model.", "At a charge of +1, it has 6 Mg at 2.78 to 2.81 Å, where S had 6 Mg at 2.64 Å.", "In HSE06 some of the charge is in a band at a charge of 0, so that state is left out.", "At a charge of −1 the extra electrons spread widely from each of the search's usual starting structures that settled in PBEsol, whose conduction band lies too low. So four distorted starting structures were relaxed again at a k-point where that band lies 0.46 eV higher. The lowest structure that kept those electrons localised was relaxed in r²SCAN at the usual k-point, and kept them there too.", "These further numbers aren't settled. A state at a charge of 0 isn't counted, since some of the charge is in a band. If it is counted, then by HSE06's own states, at +1 and 0, (+1/0) lies 0.34 eV inside the conduction band. The energy of so spread an electron depends on the cell. At its one k-point, the perfect crystal's lowest empty level lies 0.61 eV above the conduction-band bottom, and the electron gains up to 0.14 eV by exchange with itself.", "A shallow level's depth isn't the hybrid's own, since the model takes its mass and permittivity from the study in r²SCAN. HSE06 often makes so wide a gap too narrow, by a few tenths of an eV or, in the widest, by over 2 eV, so levels may lie further from one edge or both than is given, and one just inside the true gap may be missed."], "on_the_method": {"known_error": "Twenty donors' levels were 0.13 eV from measured ones on average, but the eight deeper than 0.1 eV were 0.3 off and the worst 1.2."}}, "run_times": {"this_property": ["Our DFT code, r²SCAN single point (4 atoms, 108 k-points): 4 s on 4 vCPUs (Intel Xeon).", "Our DFT code, HSE06 single point (4 atoms, 108 k-points): 10 s on 16 vCPUs (Intel Xeon).", "Our DFT code, r²SCAN single point with band energies (4 atoms, 256 k-points, bands at 4 k-points): 6 s on 4 vCPUs (Intel Xeon).", "Our DFT code, r²SCAN DFPT Γ-point phonons, permittivity and Born charges with their ground state (4 atoms, 108 k-points, further k-points of its own for the field's response): 18 s on 4 vCPUs (AMD EPYC).", "pydefect, finite-size charge corrections, 12 runs: 2 to 3 s each on 4 vCPUs (AMD EPYC), summing to 26 s.", "Its runs, timed or not, include those on the perfect crystal, and the semilocal search for the defect's structures."]}}